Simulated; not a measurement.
{"material": "amorphous SiO₂/largely crystalline HfO₂ with an oxide layer of 50% Al and 50% Ga", "family": "dipole layers between amorphous silica and largely crystalline hafnia", "design": {"dopant": "Ga", "codopant": "Al", "share": 50}, "added_cations_1e14_per_cm2": {"Al": 3.63, "Ga": 3.63}, "method": "Learned potentials made this structure. NEP89 quenched the two films, and PET-MAD relaxed them, and then, with every mass set to 25 u, melted the middle of the stack at 5000 K, held it at 3200 K for 4.5 ps, cooled it to 1400 K in 9 ps and then to 100 K, and relaxed it. r²SCAN at 500 eV (PAW, Γ point, dipole correction) then relaxed it for up to 12 steps, towards 0.12 eV/Å. Atoms tagged 0 stayed where the potentials put them, and those tagged 2 moved as one body. The undoped stacks' and crystalline oxides' values were calculated beforehand in the DFT code, with the same PAW files. A threshold shift is the vacuum step of a blank, which is the same stack with a layer of HfO₂, less this stack's.", "check_against_measurements": "This method missed its check: for six elements, differences between mean shifts were 0.32 V off, where 0.25 was allowed and predicting no change gives 0.44. That supports a large change's direction, and not its size. The other quantities are unchecked. Measured with Al alone, in other stacks: +40 mV for each 10¹⁴/cm² (Suarez-Segovia et al., IEEE Electron Device Letters), and +0.12 V for 0.56 nm of its oxide (Zheng et al., IEEE Transactions on Electron Devices, 2022). No measured shift was compared for Ga.", "limits": "There is no silicon channel, gate metal or fixed charge, and the layer was put at the interface by hand. The potentials have no explicit long-range electrostatics. PET-MAD's energies favour large dipoles more than r²SCAN's do, so it probably exaggerates differences between layers. The slab's free faces can set its gap. The melt's height is fixed by an assumed volume for each oxide, which the added thickness mostly repeats.", "note": "This is one small glass. Its step scatters from glass to glass by 0.6 to 1.2 V, depending on the layer, so only the mean of many is a prediction. A state's shares are as the DFT code divides it among the atoms, and another division would give other shares.", "zero_of_the_shifts": "The blank only adds HfO₂ to HfO₂, which should shift nothing, yet its vacuum step lies 0.26 ± 0.05 V from that of the stack with no layer, for an unknown cause. So the zero of these shifts is unsure by about that much, and those from the blank were mostly more negative than the measured ones.", "threshold_shift_of_all_cells_V": {"mean": 0.173, "standard_error": 0.076, "cells": 128, "mean_from_the_stack_with_no_layer": 0.437}, "r2SCAN": {"vacuum_step_hafnia_less_silica_eV": -1.813, "slab_gap_eV": 3.796, "highest_filled_state_shares": {"Si": 0.01, "O": 0.94, "Hf": 0.03, "Al": 0.0, "Ga": 0.01}, "lowest_empty_state_shares": {"Si": 0.0, "O": 0.4, "Hf": 0.6, "Al": 0.0, "Ga": 0.0}, "threshold_shift_V": 0.212, "largest_force_left_eV_per_angstrom": 0.736, "dopants": {"Al": {"effective_coordination_number": 4.36, "oxygen_bond_angstrom": 1.811, "share_of_its_oxygens_on_Si": 0.06, "share_of_its_oxygens_on_Hf": 0.88}, "Ga": {"effective_coordination_number": 3.97, "oxygen_bond_angstrom": 1.857, "share_of_its_oxygens_on_Si": 0.29, "share_of_its_oxygens_on_Hf": 0.71}}, "Si_O_Si_bridges": 45, "oxygens_on_one_Si": 6, "O_O_bonds": 0}, "structure_from_the_learned_potentials": {"cell_angstrom": [10.5, 10.5, 28.0], "elements": "Si Si Si Si O Si O O O O O O O O Si O Si O O O O Si Si O Si O Si Si O Si O Si O O Si O O Si Si O Si O O O Si O Si O O O O O O O O Si O O O Si O O O O O O Si O O O Si O O O O Hf Hf Hf O O Hf O Hf O Hf O O Hf O O Hf Hf O O Hf Hf O O Hf Hf O O O O Hf O O Hf O Hf O O Hf O O O O O O O Hf O O O O Hf Hf O O O O O Hf Hf O O O O O O O O Hf Hf Al Ga O O O O O Al O O O O Ga Al Ga O O Ga O Al", "tags": "10110101010010101001100110010000001010010001110011011111001011010101111012222222211112211112212111111122111221212121221211121121221112221212222211111111111111111111", "positions_angstrom": [[5.308, 9.706, 11.773], [0.029, 0.477, 6.006], [3.354, 2.765, 11.049], [1.306, 1.143, 9.643], [0.359, 4.674, 5.366], [9.167, 2.394, 10.782], [9.82, 3.483, 7.388], [8.262, 1.122, 11.208], [0.684, 6.24, 7.576], [6.884, 9.297, 11.61], [0.181, 1.954, 5.354], [3.672, 9.9, 7.658], [0.018, 7.452, 9.85], [10.15, 7.222, 5.377], [4.468, 3.909, 9.3], [7.643, 7.976, 5.455], [10.309, 6.122, 8.919], [6.54, 6.491, 7.253], [8.519, 3.264, 5.086], [4.903, 10.205, 10.243], [10.343, 6.853, 12.423], [5.299, 6.483, 8.265], [2.772, 0.63, 7.056], [3.324, 3.217, 12.582], [8.253, 10.002, 11.095], [7.267, 3.893, 7.308], [9.726, 9.904, 8.526], [0.661, 6.486, 11.075], [4.418, 3.445, 7.757], [9.18, 8.419, 5.882], [9.658, 9.838, 5.206], [4.358, 3.107, 6.187], [4.987, 6.878, 5.175], [2.139, 1.494, 8.284], [9.692, 2.435, 13.726], [1.559, 10.446, 6.214], [1.482, 8.896, 12.559], [0.732, 6.16, 5.946], [6.57, 6.749, 5.665], [5.086, 7.968, 8.907], [3.713, 6.039, 5.837], [9.44, 8.628, 7.501], [3.912, 6.239, 7.441], [4.896, 2.721, 10.375], [4.11, 9.259, 9.148], [2.236, 6.742, 11.349], [8.556, 4.02, 8.263], [9.779, 0.637, 7.45], [5.277, 0.124, 13.104], [9.733, 8.528, 14.361], [2.232, 6.563, 5.444], [0.057, 2.079, 10.028], [5.36, 5.282, 9.358], [9.493, 9.365, 11.891], [8.35, 3.285, 9.693], [10.367, 8.448, 12.893], [7.074, 5.351, 5.015], [8.817, 5.601, 8.586], [9.538, 3.061, 12.238], [9.993, 3.36, 5.777], [0.363, 5.149, 10.179], [2.42, 1.425, 10.822], [3.708, 4.437, 5.489], [0.595, 10.18, 9.392], [3.584, 1.677, 6.098], [0.713, 2.272, 14.242], [7.146, 3.866, 5.683], [2.965, 3.987, 9.982], [2.771, 8.861, 10.0], [8.457, 9.785, 9.498], [2.67, 8.301, 11.542], [5.812, 2.971, 5.453], [1.345, 9.757, 15.41], [0.74, 6.667, 22.932], [7.743, 6.667, 22.925], [4.243, 0.048, 21.455], [5.992, 2.713, 22.555], [7.742, 0.05, 21.456], [5.992, 4.183, 21.162], [9.494, 6.712, 20.97], [9.491, 2.712, 22.562], [3.65, 1.479, 15.004], [8.182, 7.889, 15.649], [6.38, 3.364, 18.562], [1.789, 1.219, 15.521], [5.993, 6.711, 20.97], [9.493, 4.184, 21.171], [0.516, 4.153, 17.789], [2.274, 8.03, 17.106], [4.516, 5.655, 19.071], [0.729, 9.356, 17.516], [7.743, 5.298, 21.452], [7.738, 3.86, 22.982], [0.74, 2.773, 19.308], [0.742, 5.3, 21.458], [4.736, 4.34, 17.509], [4.232, 9.319, 15.672], [0.754, 8.011, 19.064], [5.55, 0.408, 15.066], [2.404, 1.608, 18.857], [6.758, 7.227, 17.019], [8.85, 3.509, 14.752], [2.489, 1.464, 20.973], [2.491, 9.436, 21.171], [9.564, 1.448, 18.861], [0.682, 0.183, 19.236], [2.523, 0.131, 17.449], [0.74, 0.05, 21.458], [5.994, 1.46, 20.972], [6.192, 7.302, 18.887], [2.488, 6.715, 20.974], [4.334, 8.229, 18.613], [4.242, 5.299, 21.454], [9.122, 3.152, 17.922], [4.244, 6.665, 22.928], [8.284, 6.235, 14.636], [9.491, 9.435, 21.166], [4.243, 3.858, 22.981], [4.169, 0.384, 19.406], [5.993, 9.433, 21.166], [5.892, 1.438, 18.798], [9.86, 0.45, 16.989], [5.413, 0.269, 17.234], [0.742, 1.418, 22.933], [9.293, 5.459, 17.268], [9.396, 7.012, 18.852], [2.492, 2.712, 22.558], [9.578, 8.18, 17.103], [7.741, 9.109, 22.983], [0.739, 9.11, 22.983], [7.736, 0.669, 19.249], [5.908, 2.562, 14.275], [2.556, 6.891, 18.762], [2.491, 7.963, 22.559], [4.243, 9.107, 22.982], [0.742, 3.86, 22.985], [0.723, 5.533, 19.262], [7.742, 1.418, 22.932], [2.584, 6.789, 14.618], [4.241, 1.416, 22.927], [2.492, 4.185, 21.169], [9.491, 1.464, 20.976], [5.992, 7.961, 22.555], [9.491, 7.962, 22.556], [4.069, 9.642, 17.513], [8.564, 0.461, 15.648], [4.174, 8.536, 12.141], [7.71, 5.592, 19.255], [7.873, 8.208, 19.325], [3.999, 2.723, 18.292], [8.947, 1.043, 13.982], [2.426, 5.404, 15.597], [7.261, 9.65, 15.264], [0.759, 4.796, 15.685], [2.598, 5.315, 17.427], [1.576, 2.508, 17.035], [9.54, 5.2, 15.292], [7.155, 3.155, 15.32], [4.181, 3.084, 14.126], [7.23, 1.624, 16.186], [6.659, 4.422, 16.448], [2.675, 8.44, 15.218], [3.842, 4.301, 15.5], [7.785, 4.374, 17.92]]}, "structure_after_r2SCAN": {"cell_angstrom": [10.5, 10.5, 28.0], "elements": "Si Si Si Si O Si O O O O O O O O Si O Si O O O O Si Si O Si O Si Si O Si O Si O O Si O O Si Si O Si O O O Si O Si O O O O O O O O Si O O O Si O O O O O O Si O O O Si O O O O Hf Hf Hf O O Hf O Hf O Hf O O Hf O O Hf Hf O O Hf Hf O O Hf Hf O O O O Hf O O Hf O Hf O O Hf O O O O O O O Hf O O O O Hf Hf O O O O O Hf Hf O O O O O O O O Hf Hf Al Ga O O O O O Al O O O O Ga Al Ga O O Ga O Al", "tags": "10110101010010101001100110010000001010010001110011011111001011010101111012222222211112211112212111111122111221212121221211121121221112221212222211111111111111111111", "positions_angstrom": [[5.277, 9.92, 11.68], [0.029, 0.477, 6.006], [3.24, 2.894, 10.98], [1.281, 1.166, 9.624], [0.359, 4.674, 5.366], [9.152, 2.452, 10.698], [9.82, 3.483, 7.388], [8.356, 1.16, 11.246], [0.684, 6.24, 7.576], [6.833, 9.441, 11.593], [0.181, 1.954, 5.354], [3.672, 9.9, 7.658], [0.045, 7.436, 9.878], [10.15, 7.222, 5.377], [4.446, 3.944, 9.27], [7.643, 7.976, 5.455], [10.314, 6.117, 8.911], [6.54, 6.491, 7.253], [8.519, 3.264, 5.086], [4.888, 10.298, 10.125], [10.405, 6.798, 12.422], [5.299, 6.483, 8.265], [2.772, 0.63, 7.056], [3.14, 3.535, 12.44], [8.245, 10.051, 11.116], [7.267, 3.893, 7.308], [9.726, 9.904, 8.526], [0.752, 6.45, 11.03], [4.418, 3.445, 7.757], [9.18, 8.419, 5.882], [9.658, 9.838, 5.206], [4.358, 3.107, 6.187], [4.987, 6.878, 5.175], [2.139, 1.494, 8.284], [9.719, 3.049, 13.492], [1.559, 10.446, 6.214], [1.433, 8.998, 12.304], [0.732, 6.16, 5.946], [6.57, 6.749, 5.665], [5.129, 7.979, 8.896], [3.713, 6.039, 5.837], [9.44, 8.628, 7.501], [3.912, 6.239, 7.441], [4.809, 2.793, 10.399], [4.141, 9.26, 9.1], [2.3, 6.76, 11.384], [8.556, 4.02, 8.263], [9.779, 0.637, 7.45], [5.227, 0.522, 12.857], [10.078, 8.312, 14.358], [2.232, 6.563, 5.444], [0.019, 2.11, 9.922], [5.356, 5.298, 9.37], [9.39, 9.336, 12.003], [8.245, 3.228, 9.615], [10.459, 8.491, 12.819], [7.074, 5.351, 5.015], [8.817, 5.601, 8.586], [9.49, 3.414, 11.945], [9.993, 3.36, 5.777], [0.43, 5.135, 10.134], [2.346, 1.515, 10.833], [3.708, 4.437, 5.489], [0.589, 10.184, 9.409], [3.584, 1.677, 6.098], [0.772, 3.036, 13.887], [7.146, 3.866, 5.683], [2.898, 4.047, 9.831], [2.812, 8.808, 9.928], [8.477, 9.788, 9.53], [2.723, 8.346, 11.489], [5.812, 2.971, 5.453], [1.299, 10.54, 14.987], [0.686, 7.541, 22.504], [7.689, 7.541, 22.497], [4.189, 0.922, 21.027], [5.938, 3.587, 22.127], [7.688, 0.924, 21.028], [5.938, 5.057, 20.734], [9.44, 7.586, 20.542], [9.437, 3.586, 22.134], [3.768, 2.194, 14.76], [8.054, 8.341, 15.462], [6.37, 4.268, 18.138], [1.856, 1.987, 15.145], [5.939, 7.585, 20.542], [9.439, 5.058, 20.743], [0.414, 5.068, 17.255], [2.081, 8.774, 16.719], [4.426, 6.484, 18.688], [0.644, 10.196, 17.173], [7.689, 6.172, 21.024], [7.684, 4.734, 22.554], [0.69, 3.711, 18.841], [0.689, 6.174, 21.03], [4.735, 5.184, 17.081], [4.199, 10.096, 15.47], [0.684, 8.912, 18.735], [5.558, 1.05, 14.77], [2.33, 2.513, 18.421], [6.495, 7.753, 16.614], [8.904, 4.284, 14.296], [2.435, 2.338, 20.545], [2.437, 10.31, 20.743], [9.536, 2.403, 18.446], [0.648, 1.107, 18.856], [2.464, 0.963, 17.068], [0.686, 0.924, 21.03], [5.94, 2.334, 20.544], [6.076, 8.142, 18.509], [2.434, 7.588, 20.546], [4.207, 9.066, 18.267], [4.188, 6.173, 21.026], [9.072, 4.092, 17.44], [4.19, 7.539, 22.5], [8.072, 6.908, 14.14], [9.437, 10.309, 20.738], [4.189, 4.732, 22.553], [4.123, 1.219, 18.953], [5.939, 10.306, 20.738], [5.879, 2.349, 18.389], [9.84, 1.331, 16.687], [5.495, 1.036, 16.919], [0.688, 2.292, 22.505], [9.163, 6.516, 16.829], [9.333, 7.907, 18.461], [2.438, 3.586, 22.13], [9.424, 9.169, 16.797], [7.687, 9.983, 22.555], [0.685, 9.984, 22.555], [7.714, 1.602, 18.843], [5.98, 3.301, 13.765], [2.465, 7.692, 18.344], [2.437, 8.837, 22.131], [4.189, 9.981, 22.554], [0.688, 4.734, 22.557], [0.671, 6.409, 18.778], [7.688, 2.291, 22.504], [2.739, 7.57, 14.276], [4.187, 2.29, 22.499], [2.438, 5.059, 20.741], [9.438, 2.337, 20.548], [5.938, 8.835, 22.127], [9.437, 8.835, 22.128], [4.061, 10.585, 17.307], [8.494, 1.1, 15.446], [4.169, 8.754, 12.112], [7.652, 6.453, 18.862], [7.736, 9.072, 18.876], [3.99, 3.571, 17.885], [9.08, 1.639, 13.848], [2.429, 6.149, 15.164], [7.32, 10.211, 15.029], [0.722, 5.637, 15.201], [2.578, 6.12, 16.98], [1.538, 3.349, 16.598], [9.711, 6.179, 14.267], [7.194, 3.923, 14.849], [4.253, 3.772, 13.801], [7.189, 2.379, 15.756], [6.613, 5.158, 15.963], [2.658, 9.206, 14.957], [3.836, 5.03, 15.096], [7.749, 5.328, 17.419]]}, "run_times": ["melt and quench of 2 cells with the learned potential PET-MAD, 64 runs (164 atoms): 2,013 to 5,082 s each on 4 vCPUs (AMD EPYC, Intel Xeon).", "r²SCAN relaxation, 128 runs (164 atoms): 107 to 628 s each on 16 vCPUs (AMD EPYC, Intel Xeon).", "HSE06 single point, 4 runs (164 atoms): 346 to 918 s each on 16 vCPUs (AMD EPYC, Intel Xeon)."]}